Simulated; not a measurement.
{"property": "core-level binding energies and their shifts (XPS)", "surface": "TiN(111), with a full layer of NH in the places of the next N", "species": "The face's own top atoms, with nothing added.", "structure_from": "r²SCAN+rVV10 in our DFT code relaxed it.", "series": ["Core levels of NHx-ended nitrides, changing the nitride", "Core levels of TiN(111), changing how the surface is ended"], "slab": "The slab was cut from the bulk crystal, with 7 atomic layers, of which 4 are Ti. The lowest 3 are held at the bulk's places. A held layer of O covers its back. Here its cell has 48 Ti, 48 N, 12 H and 12 O in all, on 0.93 nm². The full, ordered layer is an idealised ending.", "definition": "A binding energy is the energy that takes one electron out of that atom's core shell, with the other electrons relaxed and the nuclei held, as in the main line of an X-ray photoelectron spectrum (XPS). It counts from the Fermi level. For a shift from a gas, the clean face's work function is added. A shift is this line less the other, so that a positive one is a higher binding energy. Its initial-state part is the change in the depth of the shell's Kohn–Sham level without a hole, and its final-state part is the rest, which is negative where the hole is better screened. Satellites, multiplets and vibrations are left out.", "method": "Plane-wave PAW DFT in VASP 6.6.1, in r²SCAN, RPBE and PBEsol, all on that one structure, with a cutoff of 450 eV, real-space projectors, Gaussian smearing of 0.15 eV, a shifted 3×3 mesh, and the Coulomb kernel cut off across the vacuum. The PAW files are Ti_sv, N_GW, H and O. Each energy is the difference of two self-consistent total energies, with and without the hole (ΔSCF). The hole is spherical and has no spin, and the rest of the core is frozen. The runs have no spin. The electron goes to the Fermi level. Our own classical correction, for a charge and its mirror image with the calculated dipole, takes out the repulsion of the hole's periodic images. Charges are Bader's, from critic2, and count the hole's own. They're only a rough guide to a shift, since a hole makes its atom's basin swell, and the border between two atoms of one element moves easily. A bond here is a distance within about 0.4 Å of the sum of two covalent radii.", "scale": "The calculation gives only differences, so each functional is made to match one measured line of each element, which no shift depends on: N 1s at 405.52 eV in NH3 gas (as given by Jana and Herbert, 2023); Ti 2p3/2 at 453.8 eV from the Fermi level in titanium (as given by the X-Ray Data Booklet).", "known_errors": "Our lab check was on faces of metals, clean and with atoms or small molecules. r²SCAN missed 19 measured shifts of the substrate's own top atoms by 0.07 eV on average, or 20% of their mean size (RPBE by 0.06 eV and PBEsol by 0.06 eV), and by 0.1 at most, and had the right sign in 15 of the 15 of 0.2 eV or more. It missed 34 binding energies by 0.20 eV on average, or 0.05% (RPBE by 0.26 eV and PBEsol by 0.27 eV), and by 0.7 at most. In a change of those from one species or surface to another it missed by 0.29 eV, or 23% of the changes' mean size. That met our own marks. It had no case like this one, with such a species on this sort of substrate, so these values' errors may be larger. The scale of Ti is set in a metallic crystal, and carries over to other materials less well. On such scales r²SCAN's binding energies of gases were off from measurements by -0.1 to +0.1 eV for Sn, -1.2 to -0.3 eV for Ti, -1.1 to -0.3 eV for Cr, +0.3 to +0.4 eV for Fe and +0.2 to +0.9 eV for Co (at most 0.3%), and no other element was tested. A distance between such a line and another element's has that error too, and shifts between like compounds should be surer. On the molecules by which we chose the PAW files, r²SCAN's shifts differed on average from those of all-electron PySCF, whose whole core relaxes, by 0.04 eV for N (1%; 8 molecules; 0.02 eV in the final-state part alone) and 0.09 eV for Ti (3%; 3 molecules; 0.10 eV in the final-state part alone). In tests on Al, Cu or Ru, a line moved by 0.02 eV on average and 0.07 at most with the holes twice as far apart, at the same coverage (6 holes, in PBEsol); by 0.01 eV on average and 0.02 at most with a finer k-mesh (6 holes, in PBEsol); by 0.04 eV on average and 0.14 at most with a cutoff of 600 eV and exact projectors (6 holes, in r²SCAN). At the top of a tall species the holes' distance moved one by 0.11 eV. No thicker slab of a metal was tested. A line also depends on its structure: bonds 0.02 Å shorter moved one molecule's Hf 4f by 0.22 eV.", "substrate": {"about": "Its own lines are of a hole in a supercell of 128 atoms of the bulk crystal, at the slab's calculated lattice. The scales' crystals have lattices of their own, so even a pure metal's line can differ a little from the one that sets its scale.", "binding_energy_eV": {"Ti 2p3/2": {"r²SCAN": 454.73, "RPBE": 454.75, "PBEsol": 454.76}, "N 1s": {"r²SCAN": 397.22, "RPBE": 397.22, "PBEsol": 397.43}}, "clean_face's_work_function_eV": {"r²SCAN": 2.43, "RPBE": 2.39, "PBEsol": 2.54}}, "lines": [{"line": "N 1s", "atom": "N1", "which_is": "N bonded to H and 3 Ti", "atoms_like_it_with_itself": 12, "bond_lengths_ang": {"H": [1.02], "Ti": [2.03, 2.03, 2.03]}, "height_over_the_clean_face's_outermost_heavy_atom_ang": 0.0, "binding_energy_eV": {"r²SCAN": 396.56, "RPBE": 396.5, "PBEsol": 396.66}, "shifts": [{"from": "the substrate's own line", "eV": {"r²SCAN": -0.66, "RPBE": -0.72, "PBEsol": -0.77}, "initial-state_part_in_r²SCAN_eV": -1.14, "final-state_part_in_r²SCAN_eV": 0.48}], "in_r²SCAN": {"bader_charge_without_and_with_the_hole_e": [-1.48, -1.33], "correction_for_the_hole's_images_already_included_eV": 0.0}}, {"line": "Ti 2p3/2", "atom": "Ti2", "which_is": "Ti bonded to 6 N", "atoms_like_it_with_itself": 12, "bond_lengths_ang": {"N": [2.03, 2.03, 2.03, 2.12, 2.12, 2.12]}, "height_over_the_clean_face's_outermost_heavy_atom_ang": -1.1, "binding_energy_eV": {"r²SCAN": 454.92, "RPBE": 454.87, "PBEsol": 454.84}, "shifts": [{"from": "the substrate's own line", "eV": {"r²SCAN": 0.2, "RPBE": 0.12, "PBEsol": 0.08}, "initial-state_part_in_r²SCAN_eV": 0.04, "final-state_part_in_r²SCAN_eV": 0.16}], "in_r²SCAN": {"bader_charge_without_and_with_the_hole_e": [1.96, 1.59], "correction_for_the_hole's_images_already_included_eV": 0.0}}, {"line": "N 1s", "atom": "N3", "which_is": "N bonded to 6 Ti", "atoms_like_it_with_itself": 12, "bond_lengths_ang": {"Ti": [2.11, 2.11, 2.11, 2.12, 2.12, 2.12]}, "height_over_the_clean_face's_outermost_heavy_atom_ang": -2.3, "binding_energy_eV": {"r²SCAN": 397.12, "RPBE": 397.11, "PBEsol": 397.33}, "shifts": [{"from": "the substrate's own line", "eV": {"r²SCAN": -0.1, "RPBE": -0.11, "PBEsol": -0.11}, "initial-state_part_in_r²SCAN_eV": -0.13, "final-state_part_in_r²SCAN_eV": 0.03}], "in_r²SCAN": {"bader_charge_without_and_with_the_hole_e": [-1.79, -1.5], "correction_for_the_hole's_images_already_included_eV": 0.0}}, {"line": "Ti 2p3/2", "atom": "Ti4", "which_is": "Ti bonded to 6 N", "atoms_like_it_with_itself": 12, "bond_lengths_ang": {"N": [2.11, 2.11, 2.11, 2.11, 2.11, 2.12]}, "height_over_the_clean_face's_outermost_heavy_atom_ang": -3.5, "binding_energy_eV": {"r²SCAN": 454.71, "RPBE": 454.74, "PBEsol": 454.74}, "shifts": [{"from": "the substrate's own line", "eV": {"r²SCAN": -0.02, "RPBE": -0.01, "PBEsol": -0.01}, "initial-state_part_in_r²SCAN_eV": -0.01, "final-state_part_in_r²SCAN_eV": -0.01}], "in_r²SCAN": {"bader_charge_without_and_with_the_hole_e": [1.8, 1.42], "correction_for_the_hole's_images_already_included_eV": 0.0}}], "agreement_of_the_functionals": {"shifts_whose_sign_they_agree_on": 1, "shifts_whose_sign_they_disagree_on": 0, "other_shifts_within_0.1_eV_of_zero_in_one_or_more": 3, "their_mean_span": "0.06 eV, or 25% of the shifts' mean size"}, "structure": {"about": "In Å, with z along the outward normal. The atoms with lines are numbered, and the slab's nearest atoms follow.", "cell_ang": [[10.347, 0.0, 0.0], [-5.174, 8.961, 0.0], [0.0, 0.0, 21.0]], "atoms": ["N1 0.00 0.00 0.00", "Ti2 -4.31 -1.49 -1.07", "N3 -3.45 0.00 -2.30", "Ti4 -5.17 0.00 -3.52", "H 0.00 0.00 1.02", "Ti 0.86 -1.49 -1.07", "Ti 0.86 1.49 -1.07", "Ti -1.73 0.00 -1.07", "N -5.17 -2.99 0.00", "N -5.17 0.00 0.00", "N -2.59 -1.49 0.00", "N -4.31 -1.49 -4.74", "N -4.31 1.49 -4.74", "Ti -2.59 -1.49 -3.52", "Ti -2.59 1.49 -3.52", "N -6.04 -1.49 -2.30", "N -6.04 1.49 -2.30", "N -6.90 0.00 -4.74", "N -3.45 -2.99 -2.30", "Ti -4.31 1.49 -1.07", "H -5.17 -2.99 1.01", "H -5.17 0.00 1.01", "H -2.59 -1.49 1.02", "N 1.73 0.00 -2.30", "N -0.86 -1.49 -2.30", "N -0.86 1.49 -2.30", "N -2.59 1.49 0.00", "Ti -6.04 -1.49 -5.97"]}, "run_times": ["the ground state of a slab in VASP, in PBEsol and then RPBE and then r²SCAN (120 atoms): 1,591 s on 16 vCPUs (AMD EPYC).", "a core hole of a slab in VASP, in PBEsol and then RPBE and then r²SCAN, 4 runs (120 atoms): 2,375 to 3,506 s each on 16 vCPUs (AMD EPYC).", "a ground state or a core hole in VASP, with no result as it ran out of memory: 20 s on 16 vCPUs (Intel Xeon).", "the ground state of a crystal in VASP, in PBEsol and then RPBE and then r²SCAN (128 atoms): 4,989 s on 32 vCPUs (Intel Xeon).", "a core hole of a crystal in VASP, in PBEsol and then RPBE and then r²SCAN, 2 runs (128 atoms): 7,140 to 7,845 s each on 16 vCPUs (AMD EPYC, Intel Xeon)."]}